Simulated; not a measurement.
{"formula": "Mn3Rh12Ir", "space_group": "P4/mmm", "property": "relaxed structure and formation energy", "method": {"name": "r²SCAN", "program": "dft", "known_error": "On magnetic metals in our tests, it missed measured formation enthalpies by 0.08 eV per atom and volumes by 2% on average. Its competing phases and elements may have used any of our builds. Put on one zero, their energies agreed within 0.13 meV per atom in nine of ten, but about one magnetic run in fifty ended in another state."}, "notes": ["A learned potential took the relaxation's first steps, and DFT finished it. No distortion of lower symmetry was looked for, except any that an order of spins or orbitals brings, so the crystal may be unstable against one.", "The values with spin–orbit coupling rest on a further run, with no atom moved and the spins started along c. All the others leave it out.", "The hull is built from a list of measured and predicted phases of these elements, in the same method. Most of those were relaxed by a learned potential and then loosely by DFT, which in a few left the potential's cell as it was.", "In our tests the cohesive energies of 22 transition metals missed by 0.4 eV per atom on average, and a compound carries its elements' errors in proportion.", "The states at the Fermi level are averaged over about 0.1 eV.", "A label such as Mn1 counts that element's sites, in the structure's order.", "The formation energy is relative to antiferromagnetic δ-Mn (lower in r²SCAN than its usual form), fcc Rh and fcc Ir.", "Our list of phases has no other structure of this formula, so none was compared.", "r²SCAN can give a metal moments that are too large, or that the real one lacks, and can choose the wrong order."], "values": {"formation_energy_eV_per_atom": -0.17, "energy_above_hull_meV_per_atom": 14, "cohesive_energy_eV_per_atom": 5.3, "band_gap_eV": 0.0, "states_at_fermi_level_per_eV_per_atom": 1.01, "unenhanced_sommerfeld_coefficient_mJ_per_K2_per_mol_of_atoms": 2.39, "density_g_per_cm3": 12.01, "volume_Å3_per_atom": 13.75, "magnetic_order": "antiferromagnetic", "kind_of_order_is_decided_in_this_method": true, "net_moment_μB_per_formula_unit": 0.0, "formation_energy_with_spin_orbit_eV_per_atom": -0.172, "band_gap_with_spin_orbit_eV": 0.0, "states_at_fermi_level_with_spin_orbit_per_eV_per_atom": 1.02, "dimensions_of_bonding": 3, "is_polar": false, "nearest_neighbours_Å": {"Mn–Rh": 2.68, "Rh–Ir": 2.68, "Rh–Rh": 2.68}, "neighbours": {"Mn1 and Mn2": "12 Rh at 2.68 to 2.72 Å [cuboctahedron]", "Rh1, Rh3 and Rh4": "4 Mn at 2.68 to 2.69 Å and 8 Rh at 2.68 to 2.71 Å [cuboctahedron]", "Rh2": "8 Rh at 2.68 Å and 4 Ir at 2.68 Å [cuboctahedron]", "Rh5": "8 Rh (6 at 2.68 and 2 at 2.71 Å), 2 Ir at 2.68 Å and 2 Mn at 2.72 Å [cuboctahedron]", "Ir": "12 Rh at 2.68 Å [cuboctahedron]"}, "shortest_distances_of_other_pairs_Å": {"Mn–Mn": 3.8, "Ir–Ir": 3.8, "Mn–Ir": 3.83}, "lowest_mixture_of_other_formulas": [{"formula": "MnRh7", "space_group": "Fm-3m", "share_of_atoms": 0.833, "formation_energy_eV_per_atom": -0.129, "structure_is_by_analogy": true}, {"formula": "MnIr", "space_group": "P4/mmm", "share_of_atoms": 0.125, "formation_energy_eV_per_atom": -0.471, "structure_is_by_analogy": true}, {"formula": "MnRh", "space_group": "Pm-3m", "share_of_atoms": 0.042, "formation_energy_eV_per_atom": -0.42, "structure_is_from": "the Materials Project"}], "energy_above_that_mixture_meV_per_atom": 14}, "structure": {"cell": {"a": 3.796, "c": 15.269}, "sites": [["Mn", "1a", 0, 0, 0], ["Mn", "2g", 0, 0, 0.249], ["Rh", "1c", 0.5, 0.5, 0], ["Rh", "1d", 0.5, 0.5, 0.5], ["Rh", "2h", 0.5, 0.5, 0.2496], ["Rh", "4i", 0, 0.5, 0.1247], ["Rh", "4i", 0, 0.5, 0.3762], ["Ir", "1b", 0, 0, 0.5]], "relaxed_in": "r²SCAN", "before_relaxation": {"source": "a calculated one from the Alexandria database", "space_group": "P4/mmm", "cell": {"a": 3.822, "c": 15.284}, "sites": [["Mn", "1a", 0, 0, 0], ["Mn", "2g", 0, 0, 0.2462], ["Rh", "1c", 0.5, 0.5, 0], ["Rh", "1d", 0.5, 0.5, 0.5], ["Rh", "2h", 0.5, 0.5, 0.2494], ["Rh", "4i", 0, 0.5, 0.1238], ["Rh", "4i", 0, 0.5, 0.3744], ["Ir", "1b", 0, 0, 0.5]]}}, "run_times": {"relaxation_and_ground_state": ["The learned potential PET-OMat, first guess at the structure, which DFT may not use (16 atoms): 9 s on 4 vCPUs (AMD EPYC).", "r²SCAN single point (16 atoms, 36 k-points, spin-polarised): 18 s on 4 vCPUs (Intel Xeon).", "r²SCAN single point, 15 runs (spin-polarised): from 13 s (16 atoms, 256 k-points, light settings) to 2.0 min (32 atoms, 484 k-points) on 16 vCPUs, summing to 9.9 min.", "r²SCAN relaxation, 2 runs (spin-polarised, 5 steps): 31 s (16 atoms, 196 k-points) and 44 s (32 atoms, 98 k-points) on 16 vCPUs (Intel Xeon).", "r²SCAN single point with band energies (32 atoms, 484 k-points, bands at 77 k-points, spin-polarised): 2.6 min on 16 vCPUs (Intel Xeon).", "r²SCAN single point with density of states (32 atoms, 64 k-points, 512-point k-mesh for the density of states, spin-polarised): 42 s on 16 vCPUs (AMD EPYC).", "r²SCAN+SOC single point with density of states (32 atoms, 64 k-points, 512-point k-mesh for the density of states): 6.6 min on 16 vCPUs (Intel Xeon).", "Together these used 5.6 vCPU-hours."]}}